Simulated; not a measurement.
{"formula": "Cs3PaTe8", "space_group": "I-42m", "property": "relaxed structure and formation energy", "method": {"name": "r²SCAN+rVV10", "program": "dft", "known_error": "On compounds of Pa to Cm in our tests, with or without rVV10, it missed over 50 measured formation enthalpies by 0.07 to 0.08 eV per atom and 147 volumes by 2.2% on average. Its competing phases and elements may have used any of our builds. Put on one zero, their energies agreed within 0.13 meV per atom in nine of ten, but about one magnetic run in fifty ended in another state."}, "notes": ["A learned potential took the relaxation's first steps, and DFT finished it. No distortion of lower symmetry was looked for, except any that an order of spins or orbitals brings, so the crystal may be unstable against one.", "The values with spin–orbit coupling rest on a further run, with no atom moved. All the others leave it out. With Pa to Cm we haven't tested the coupling's effect on the formation energy against measurement, and it can differ much between functionals and between programs.", "The hull is built from a list of measured and predicted phases of these elements, in the same method. Most of those were relaxed by a learned potential and then loosely by DFT, which in a few left the potential's cell as it was.", "In our tests the cohesive energies of Th to Cm missed by up to 1 eV per atom.", "A label such as Cs1 counts that element's sites, in the structure's order.", "The formation energy is relative to bcc Cs, tetragonal Pa and trigonal Te.", "Our list of phases has no other structure of this formula, so none was compared.", "Few compounds of Pa have been made, so a missing competing phase is likelier than usual.", "Protactinium has no stable isotope, so this crystal is radioactive.", "Without spin–orbit coupling, a narrow gap in r²SCAN+rVV10 of a compound of Sb, Te, Hg or Tl can be too wide as well as too narrow.", "With spin–orbit coupling a gap in r²SCAN+rVV10 is usually too narrow, so it needn't be nearer the real one than the gap without."], "structure": {"cell": {"a": 9.763, "c": 11.075}, "sites": [["Cs", "2a", 0, 0, 0], ["Cs", "4d", 0, 0.5, 0.25], ["Pa", "2b", 0, 0, 0.5], ["Te", "8i", 0.1377, 0.1377, 0.2852], ["Te", "8i", 0.2254, 0.2254, 0.5089]], "relaxed_in": "r²SCAN+rVV10", "before_relaxation": {"source": "a calculated one from the Alexandria database", "space_group": "I-42m", "cell": {"a": 9.95, "c": 11.268}, "sites": [["Cs", "2a", 0, 0, 0], ["Cs", "4d", 0, 0.5, 0.25], ["Pa", "2b", 0, 0, 0.5], ["Te", "8i", 0.1389, 0.1389, 0.2895], ["Te", "8i", 0.2218, 0.2218, 0.5142]]}}, "values": {"formation_energy_eV_per_atom": -0.874, "energy_above_hull_meV_per_atom": 24, "cohesive_energy_eV_per_atom": 3.31, "band_gap_eV": 1.02, "gap_is_direct": false, "least_direct_gap_eV": 1.04, "density_g_per_cm3": 5.19, "volume_Å3_per_atom": 43.99, "magnetic_order": "none", "formation_energy_with_spin_orbit_eV_per_atom": -0.88, "band_gap_with_spin_orbit_eV": 0.85, "least_direct_gap_with_spin_orbit_eV": 0.88, "dimensions_of_bonding": 3, "is_polar": false, "nearest_neighbours_Å": {"Te–Te": 2.76, "Pa–Te": 3.05, "Cs–Te": 3.69}, "neighbours": {"Cs1": "8 Te (4 at 3.69 and 4 at 3.79 Å)", "Cs2": "12 Te (4 at 3.80, 4 at 4.38 and 4 at 4.50 Å)", "Pa": "8 Te (4 at 3.05 and 4 at 3.11 Å)", "Te1": "1 Te at 2.76 Å, 1 Pa at 3.05 Å and 3 Cs (1 at 3.69 and 2 at 3.80 Å)", "Te2": "1 Te at 2.76 Å, 1 Pa at 3.11 Å and 5 Cs (1 at 3.79, 2 at 4.38 and 2 at 4.50 Å)"}, "lowest_mixture_of_other_formulas": [{"formula": "CsPaTe6", "space_group": "P2_1/c", "share_of_atoms": 0.518, "formation_energy_eV_per_atom": -0.793, "structure_is_by_analogy": true}, {"formula": "Cs2Te3", "space_group": "Cmc2_1", "share_of_atoms": 0.37, "formation_energy_eV_per_atom": -0.924, "structure_is_from": "the Materials Project"}, {"formula": "Cs2PaTe3", "space_group": "P2_1/c", "share_of_atoms": 0.111, "formation_energy_eV_per_atom": -1.298, "structure_is_by_analogy": true}], "energy_above_that_mixture_meV_per_atom": 24}, "notes_on_the_results": {"notes": ["The relaxed crystal is itself among the listed phases, one from Alexandria.", "No moments survive from a start with parallel spins.", "The band gap is indirect, from the zone-boundary point k = (0.5, 0.5, 0) to the zone-boundary point k = (0.5, 0, 0.5). The least direct gap lies at the zone-boundary point k = (0.5, 0.5, 0). Here k is in the reciprocal axes of the conventional cell."]}, "run_times": {"relaxation_and_ground_state": ["The learned potential PET-MAD, first guess at the structure, which DFT may not use (12 atoms): 10 s on 4 vCPUs (AMD EPYC).", "r²SCAN+rVV10 single point, 2 runs (12 atoms, 16 k-points): 14 s and 68 s (spin-polarised) on 4 vCPUs (Intel Xeon).", "r²SCAN+rVV10 relaxation (12 atoms, 16 k-points, 8 steps): 27 s on 4 vCPUs (AMD EPYC).", "r²SCAN+rVV10 relaxation (12 atoms, 72 k-points, 2 steps): 7 s on 16 vCPUs (AMD EPYC).", "r²SCAN+rVV10 single point with band energies, 3 runs (12 atoms, 16 k-points): from 13 s (bands at 29 k-points) to 31 s (bands at 32 k-points) on 16 vCPUs, summing to 62 s.", "r²SCAN+rVV10+SOC single point with band energies, 2 runs (12 atoms, 16 k-points): 21 s (bands at 8 k-points) and 26 s (with a search for the band edges over many further k-points) on 16 vCPUs (Intel Xeon).", "Together these used 39 vCPU-minutes."]}}